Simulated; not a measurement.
{"material": "amorphous ZrO₂", "defect": "Sn in place of Zr", "method": "These results are calculated by density functional theory, in the hybrid HSE06 unless a key names another functional. The film is modelled by 6 periodic cells, with no surface, which were chosen from 12 for a low energy and a wide gap. First the learned potential PET-MAD-S 1.6 quenched them from the melt at about 70 K/ps, with springs to keep hot anions from pairing. r²SCAN then aged each by keeping whichever of over 100 local disturbances lowered it, and r²SCAN+rVV10 relaxed it to zero stress. Plain r²SCAN then relaxed its atoms once more. Each site is a random Zr atom of a cell. The film only relaxes about the defect, and isn't melted or annealed with it, so an impurity that was there during growth may be bonded otherwise. Our plane-wave PAW DFT code relaxed each charge at fixed volume and spin, first in r²SCAN (500 eV) from distorted starts and from the neighbouring charges' structures, and then in HSE06 (450 eV) from the best of those, at Γ. Spin–orbit coupling and zero-point motion are left out. Charged cells have Kumagai and Oba's correction, and vertical levels that of Gake et al., both in our own code, with the film's dielectric constants from perturbation theory in r²SCAN, at Γ in one to three of its cells.", "known_error": "In our tests, mostly on vacancies, H and main-group guests in oxides and nitrides, a site's thermodynamic level in HSE06 moved by 0.05 eV in VASP at the same structures (root mean square), by 0.2 in a cell four times as large, and by 0.2 with 60% more starts, which moved a mean of six sites by 0.1. Most hardly moved, and a few by 1 eV or more. Those starts moved HSE06's vertical levels by 0.4 eV, and formation energies in both HSE06 and r²SCAN by 0.2, apart from two sites in Si₃N₄. Where we compared them, HSE06's gaps of such cells lay from about 1.5 eV under measured ones (SiO₂ and AlN) to about 1 over (Nb₂O₅), so whether a level near an edge is in a real film's gap isn't settled.", "check_against_measurements": "In HSE06, eleven vertical levels in amorphous oxides were 0.9 eV from measured absorption, photoemission and detrapping energies (root mean square), which misses our bar of 0.6, though an absorption also has the attraction that these leave out. The error in a change was 1.2 eV, against 2.1 for predicting none. HSE06's thermodynamic levels in two silicate glasses failed against redox potentials in melts: under 80% of pairs were in order, and changes were worse than predicting none. A melt compensates each charge and these cells don't, and the errors follow the defect's charge, by about 1 eV for each unit.", "definitions": "A level is the Fermi level at which two relaxed charges are equal in energy, whatever barrier lies between them. A vertical level keeps the atoms of its first charge, and has no attraction between electron and hole. Each method's edges are its own highest filled and lowest empty levels of the same cell with nothing added. They can be tail states, and they and the film's own traps can lie on the miscoordinated atoms that a fast quench leaves. U is the level at which a charge gains an electron less that at which it loses one. It is given only at sites where every carrier is on or beside the defect, and the spin on the Sn changes in both steps with no bond between anions made or broken, so its mean needn't be the difference of the mean levels. A carrier counts as spread if under about half of it lies in a sphere of 15 atoms' volume. So small a cell can't hold a shallow, hydrogen-like state. A state with no unpaired electron is spin-restricted. Each method has its own state of each charge, which is the lowest that it found, except that one with a spread carrier has to be 0.7 eV lower to count, and one with a carrier trapped elsewhere 0.5 eV. Charges that weren't tried can be lower, as the film itself can trap further carriers. A bond is any contact within 0.45 Å of the covalent radii's sum that no third atom bridges at over 80°. Formation energies have the Fermi level at the method's own valence edge, and exchange atoms with grey Sn and ω-Zr. They leave out what the glass itself gained, where undoing the defect shows a gain. If the Sn held all the change, its formal valence would be the charge plus 4. An atom's spin or share is that in its Voronoi cell.", "charges_tried": ["+1", "0", "−1", "−2"], "site": "2 of 6", "place_angstrom": [-0.11, 6.03, 6.3], "bonds_of_the_Zr_that_was_there_in_r2scan": "O at 2.05, O at 2.08, O at 2.10, O at 2.16, O at 2.21, O at 2.45, O at 2.51 Å", "the_host_cells_atoms_by_number_of_bonds_in_r2scan": {"O": {"2": 3, "3": 43, "4": 26}, "Zr": {"5": 1, "6": 15, "7": 16, "8": 4}}, "structure_before_relaxing_made_from_the_r2scan_host": {"lattice_angstrom": [[10.861, 0.151, -0.11], [0.15, 10.76, 0.045], [-0.113, 0.045, 11.464]], "positions_angstrom": {"O1": [0.73, 4.31, 7.29], "O2": [6.19, 6.11, 2.67], "O3": [8.78, 1.59, 7.95], "O4": [4.35, 8.71, 2.46], "O5": [4.2, 3.57, 3.59], "O6": [9.13, 3.8, 9.23], "O7": [7.6, 9.47, 9.8], "O8": [1.07, 7.69, 3.89], "O9": [5.86, 8.81, 6.15], "O10": [7.68, 1.45, 10.52], "O11": [7.83, 4.8, 4.19], "O12": [6.76, 4.52, 10.33], "O13": [4.13, 9.44, 11.27], "O14": [4.54, 1.29, 11.32], "O15": [1.92, 7.58, 10.97], "O16": [0.41, 2.26, 9.18], "O17": [2.06, 2.89, 0.31], "O18": [6.11, 3.83, 1.19], "O19": [1.89, 5.22, 5.14], "O20": [6.24, 3.5, 5.52], "O21": [0.19, 0.56, 0.43], "O22": [4.6, 7.07, 7.99], "O23": [7.41, 7.14, 4.8], "O24": [0.77, 10.2, 3.79], "O25": [3.66, 10.44, 4.67], "O26": [0.07, 10.2, 6.84], "O27": [3.08, 10.4, 7.68], "O28": [3.69, 4.33, 6.91], "O29": [3.76, 1.9, 5.94], "O30": [10.2, -0.07, 9.42], "O31": [2.92, 2.02, 8.66], "O32": [1.68, 2.32, 4.25], "O33": [6.6, 6.89, 9.81], "O34": [0.8, 1.76, 6.66], "O35": [5.22, 6.02, 5.3], "O36": [10.17, 5.62, 4.28], "O37": [10.24, 1.79, 2.98], "O38": [8.07, 9.63, 7.39], "O39": [2.84, 6.3, 2.16], "O40": [9.06, 10.29, 1.9], "O41": [8.75, 6.04, 10.92], "O42": [6.71, 9.46, 3.83], "O43": [2.85, 5.44, 9.22], "O44": [2.15, 10.86, 10.16], "O45": [7.63, 2.49, 3.04], "O46": [9.8, 7.99, 6.16], "O47": [0.65, 5.04, 10.47], "O48": [8.58, 4.92, 1.79], "O49": [0.96, 8.74, 9.03], "O50": [7.55, 6.92, 7.42], "O51": [1.6, 6.89, 7.17], "O52": [6.26, 4.65, 7.89], "O53": [5.37, 1.07, 2.92], "O54": [9.03, 4.99, 6.86], "O55": [10.57, 6.73, 1.85], "O56": [10.1, 6.87, 8.51], "O57": [10.09, 3.06, 0.39], "O58": [6.09, 0.96, 6.67], "O59": [9.24, 8.35, 3.64], "O60": [0.41, 4.04, 2.4], "O61": [6.71, 10.44, 1.16], "O62": [7.72, 7.58, 1.28], "O63": [10.16, 8.82, 0.2], "O64": [8.83, 10.87, 4.72], "O65": [4.8, 6.33, 11.43], "O66": [9.67, 2.81, 5.3], "O67": [4.3, 3.73, 10.22], "O68": [3.55, 7.81, 4.91], "O69": [1.77, 8.99, 1.58], "O70": [2.76, 0.76, 2.15], "O71": [5.67, 1.89, 8.96], "O72": [5.43, 10.08, 8.53], "Zr73": [6.92, 5.76, 0.53], "Zr74": [5.48, 7.71, 4.08], "Zr75": [2.1, 3.29, 6.04], "Zr76": [3.45, 6.35, 6.39], "Zr77": [9.7, 1.86, 10.3], "Zr78": [2.2, 3.52, 9.95], "Zr79": [5.98, 2.73, 10.94], "Zr80": [10.01, 8.99, 7.95], "Zr81": [4.66, 10.47, 6.44], "Zr82": [8.51, 6.56, 3.11], "Zr83": [7.44, 0.43, 2.96], "Zr84": [0.94, 1.93, 1.68], "Zr85": [8.24, 5.58, 8.99], "Zr86": [4.92, 5.52, 9.45], "Zr87": [8.14, 9.26, 0.3], "Zr88": [8.09, 9.03, 5.37], "Zr89": [9.41, 3.56, 3.41], "Zr90": [4.7, 10.61, 1.38], "Zr91": [6.38, 8.25, 8.31], "Zr92": [7.22, 0.53, 8.55], "Zr93": [1.25, 6.65, 9.27], "Zr94": [5.25, 2.88, 7.09], "Zr95": [7.05, 5.39, 6.02], "Zr96": [2.51, 9.1, 3.61], "Zr97": [10.63, 8.91, 2.32], "Zr98": [10.33, 5.08, 0.46], "Zr99": [10.6, 0.93, 4.9], "Zr100": [3.9, 0.38, 9.58], "Zr101": [9.94, 3.18, 7.4], "Zr102": [0.9, 9.53, 11.03], "Zr103": [3.56, 7.54, 0.77], "Zr104": [1.12, 0.43, 8.23], "Zr105": [6.09, 3.96, 3.24], "Zr106": [1.28, 5.77, 3.23], "Zr107": [3.61, 1.68, 3.81], "Sn108": [-0.11, 6.03, 6.3]}}, "gap_in_hse06_ev": 5.35, "gap_in_r2scan_ev": 4.2, "levels": [{"charges": "+1/0", "above_valence_edge_in_hse06_ev": 0.63, "below_conduction_edge_in_hse06_ev": 4.72, "above_valence_edge_in_r2scan_ev": 0.06, "notes_on_hse06": ["Here the spin changes on the atoms beside the Sn, and hardly on the Sn itself."]}, {"charges": "0/−1", "above_valence_edge_in_hse06_ev": 4.19, "below_conduction_edge_in_hse06_ev": 1.16, "above_valence_edge_in_r2scan_ev": 3.37}, {"charges": "−1/−2", "above_valence_edge_in_hse06_ev": 3.31, "below_conduction_edge_in_hse06_ev": 2.04, "above_valence_edge_in_r2scan_ev": 2.6}, {"charges": "0/−2", "above_valence_edge_in_hse06_ev": 3.75, "below_conduction_edge_in_hse06_ev": 1.6, "above_valence_edge_in_r2scan_ev": 2.99}], "vertical_levels": [{"from_charge": "+1", "to_charge": "0", "above_valence_edge_in_hse06_ev": 2.12, "below_conduction_edge_in_hse06_ev": 3.23}, {"from_charge": "−1", "to_charge": "0", "above_valence_edge_in_hse06_ev": 2.77, "below_conduction_edge_in_hse06_ev": 2.58}, {"from_charge": "−1", "to_charge": "−2", "above_valence_edge_in_hse06_ev": 4.6, "below_conduction_edge_in_hse06_ev": 0.75}, {"from_charge": "−2", "to_charge": "−1", "above_valence_edge_in_hse06_ev": 2.05, "below_conduction_edge_in_hse06_ev": 3.3}], "u_by_charge_in_hse06_ev": {"−1": -0.88}, "states_in_hse06": [{"charge": "+1", "unpaired_electrons": 1, "carriers": "on or beside the defect", "lowest_of_the_charges_tried_at_fermi_levels": "below 0.63 eV", "formation_energy_in_r2scan_ev": 6.0, "correction_included_in_hse06_ev": 0.03, "bonds_of_the_added_Sn": "O at 2.00, O at 2.02, O at 2.06, O at 2.08, O at 2.10 Å", "atoms_with_most_spin": [{"atom": "O46", "spin": 0.64, "from_the_added_atom_angstrom": 2.1, "bonds": "Sn at 2.08, Zr at 2.23, Zr at 2.25 Å"}, {"atom": "O50", "spin": 0.3, "from_the_added_atom_angstrom": 3.3, "bonds": "Zr at 2.04, Zr at 2.21, Zr at 2.26 Å"}], "other_minima": [{"uncorrected_energy_over_this_in_hse06_ev": -0.47, "unpaired_electrons": 1, "carriers": "some trapped elsewhere in the film"}, {"uncorrected_energy_over_this_in_hse06_ev": 0.26, "unpaired_electrons": 1}], "unpaired_electrons_tried_in_either_method": [1], "starts": {"HSE06": 4, "r²SCAN": 9}, "largest_force_ev_per_angstrom": 0.035, "relaxed_positions_of_atoms_that_moved_over_0.15_angstrom": {"O1": [0.7, 4.25, 7.15], "O5": [4.36, 3.52, 3.54], "O7": [7.95, 9.37, 9.68], "O19": [2.13, 5.17, 5.06], "O26": [-0.18, 10.13, 6.94], "O32": [1.83, 2.46, 4.16], "O38": [7.95, 9.71, 7.32], "O46": [9.57, 7.85, 6.41], "O50": [7.7, 7.03, 7.38], "O51": [1.46, 6.81, 7.14], "O56": [9.99, 6.94, 8.77], "O59": [9.31, 8.33, 3.78], "Zr80": [9.73, 9.02, 8.32], "Zr99": [10.49, 0.83, 4.96], "Zr104": [1.01, 0.31, 8.18]}}, {"charge": "0", "unpaired_electrons": 0, "lowest_of_the_charges_tried_at_fermi_levels": "above 0.63 eV and below 3.75 eV", "formation_energy_in_r2scan_ev": 6.07, "bonds_of_the_added_Sn": "O at 2.00, O at 2.05, O at 2.07, O at 2.08, O at 2.13, O at 2.39 Å", "unpaired_electrons_tried_in_either_method": [0], "starts": {"HSE06": 1, "r²SCAN": 8}, "largest_force_ev_per_angstrom": 0.027, "relaxed_positions_of_atoms_that_moved_over_0.15_angstrom": {"O1": [0.65, 4.33, 7.08], "O5": [4.36, 3.5, 3.51], "O7": [7.93, 9.38, 9.67], "O19": [2.19, 5.18, 5.0], "O26": [-0.07, 10.25, 6.94], "O32": [1.81, 2.43, 4.14], "O36": [10.27, 5.66, 4.4], "Zr80": [9.83, 9.04, 8.15], "Sn108": [-0.28, 6.08, 6.45]}}, {"charge": "−1", "unpaired_electrons": 1, "carriers": "on or beside the defect", "formation_energy_in_r2scan_ev": 9.44, "correction_included_in_hse06_ev": 0.1, "bonds_of_the_added_Sn": "O at 2.08, O at 2.20, O at 2.21, O at 2.27, O at 2.30 Å", "atoms_with_most_spin": [{"atom": "Sn108", "spin": 0.37}, {"atom": "O36", "spin": 0.12, "from_the_added_atom_angstrom": 2.2, "bonds": "Zr at 2.19, Sn at 2.21, Zr at 2.26, Zr at 2.26 Å"}, {"atom": "O46", "spin": 0.1, "from_the_added_atom_angstrom": 2.1, "bonds": "Zr at 2.07, Zr at 2.07, Sn at 2.08 Å"}], "unpaired_electrons_tried_in_either_method": [1], "starts": {"HSE06": 1, "r²SCAN": 12}, "largest_force_ev_per_angstrom": 0.007, "relaxed_positions_of_atoms_that_moved_over_0.15_angstrom": {"O5": [4.33, 3.51, 3.51], "O7": [7.9, 9.4, 9.68], "O19": [2.12, 5.19, 5.04], "O26": [-0.1, 10.29, 6.95], "O32": [1.8, 2.45, 4.17], "O38": [7.94, 9.71, 7.32], "O46": [9.74, 8.14, 6.31], "O56": [9.99, 6.96, 8.69], "Zr80": [9.79, 9.04, 8.18]}}, {"charge": "−2", "unpaired_electrons": 0, "carriers": "on or beside the defect", "lowest_of_the_charges_tried_at_fermi_levels": "above 3.75 eV", "formation_energy_in_r2scan_ev": 12.04, "correction_included_in_hse06_ev": 0.34, "bonds_of_the_added_Sn": "O at 2.10, O at 2.26, O at 2.46 Å", "unpaired_electrons_tried_in_either_method": [0, 2], "starts": {"HSE06": 1, "r²SCAN": 17}, "largest_force_ev_per_angstrom": 0.016, "relaxed_positions_of_atoms_that_moved_over_0.15_angstrom": {"O1": [0.94, 4.12, 7.59], "O5": [4.33, 3.52, 3.5], "O7": [7.88, 9.39, 9.7], "O17": [2.01, 2.87, 0.13], "O19": [2.13, 5.17, 5.09], "O26": [-0.14, 10.35, 6.99], "O32": [1.8, 2.46, 4.24], "O36": [10.16, 5.47, 3.98], "O38": [7.91, 9.73, 7.34], "O43": [2.85, 5.55, 9.36], "O46": [9.74, 8.3, 6.31], "O51": [1.79, 6.98, 7.28], "O54": [8.83, 4.81, 7.03], "O56": [9.99, 7.0, 8.69], "O60": [0.51, 4.02, 2.27], "Zr78": [2.14, 3.59, 9.79], "Zr80": [9.76, 9.06, 8.2], "Sn108": [-0.13, 6.31, 6.28]}}]}